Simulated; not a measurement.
{"formula": "Ti2NbB6", "space_group": "P6/mmm", "property": "electric field gradients and quadrupole couplings", "method": {"name": "r²SCAN", "program": "dft", "known_error": "In our tests on 74 crystals, 83 quadrupole couplings of various elements lay typically 10% from the measured ones, and within 25% four times in five, though small ones can be far off."}, "notes": ["The gradients are for atoms at rest. Vzz is the tensor's principal value of largest size. A coupling is the size of eQVzz/h, for the isotope's tabulated quadrupole moment Q (Stone, IAEA, INDC(NDS)-0833, 2021)."], "caution": "Some of these results are doubtful; see the notes after them.", "values": {"sites": {"Ti": {"Vzz_1e21_V_per_m2": 1.74, "asymmetry": 0.0, "isotope": "49Ti", "quadrupole_coupling_size_MHz": 10.4, "highest_NQR_line_MHz": 2.22}, "Nb": {"Vzz_1e21_V_per_m2": 5.07, "asymmetry": 0.0, "isotope": "93Nb", "quadrupole_coupling_size_MHz": 39.3, "highest_NQR_line_MHz": 6.54}, "B": {"Vzz_1e21_V_per_m2": 0.21, "asymmetry": 0.78, "Vzz_axis": "along c", "isotope": "11B", "quadrupole_coupling_size_MHz": 0.204, "highest_NQR_line_MHz": 0.112}}}, "structure": {"cell": {"a": 5.289, "c": 3.254}, "sites": [["Ti", "2c", "1/3", "2/3", 0], ["Nb", "1a", 0, 0, 0], ["B", "6k", 0.3362, 0, 0.5]], "relaxed_in": "r²SCAN", "starting_structure": "a calculated one from the Alexandria database"}, "ground_state": {"method": "r²SCAN", "program": "dft", "energy_above_hull_meV_per_atom": 0, "magnetic_order": "none"}, "notes_on_the_results": {"notes": ["By Löwdin's projections, B's p orbital along the axis of Vzz holds 0.92 electrons, and the two across it 0.86 each on average. These counts move charge from anions to cations, so they compare only between sites with like neighbours, and to about 0.03 electron. In our tests an imbalance of under 0.2 electron followed the gradient poorly.", "At Ti and Nb, a coarser mesh of k-points may change the gradient by up to a quarter, or by 0.04 × 10²¹ V/m² where it is small."]}, "run_times": {"this_property": ["r²SCAN single point with electric field gradients (9 atoms, 6,400 k-points): 7 s on 16 vCPUs (AMD EPYC).", "r²SCAN single point with electric field gradients (9 atoms, 2,880 k-points): 14 s on 4 vCPUs (Intel Xeon).", "r²SCAN single point (9 atoms, 1,500 k-points): 9 s on 4 vCPUs (AMD EPYC).", "Together these used 3.4 vCPU-minutes."]}}